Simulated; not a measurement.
{"case": "Ga in place of Si at the interface of NiSi₂(111) on Si(111), type A", "method": "The results below are calculated by density functional theory, and not measured. Each follows the name of its functional. The learned potential PET-MAD relaxed 191 starting structures. From its lowest and displacements of the best, r²SCAN in our DFT code (PAW, 500 eV, Gaussian smearing of 0.1 eV) relaxed 13 to 0.02 eV/Å on a shifted 3×3 k-mesh, and gave the listed sites' values on 6×6. The slab has a dipole correction. Its two ends are held, at the distance that PET-MAD's relaxation or else the clean cell gave, unless r²SCAN's stress across it was over 0.3 GPa and so reset that. HSE06, also in our DFT code, ran on the whole cell at r²SCAN's structures. Its value is its difference from r²SCAN on 4×4, added to r²SCAN's. Taking that on 3×3 instead moves the energies and shifts that are given by up to 0.04 eV. For 4 of HSE06's sites our DFT code warned that a state with a gap or unpaired electrons might lie lower, which wasn't pursued. Band edges are the bulk crystal's in the same functional, placed in the cell by the potential at its atoms. For the lower density, only each region's lowest site, and any undistorted rival of a distorted one, were relaxed again by r²SCAN in a wider cell, with spin where they had it and values on 3×3. The meshes leave a change of under about 0.03 eV between the densities unresolved. A site has spin only where a moment is given. Nothing has spin–orbit coupling.", "check_against_measurements": "This method failed its check against measurements: r²SCAN missed 14 segregation and partition energies at silicides and germanides by 0.46 eV (root mean square), against 0.28 eV for guessing zero, though nearly all of those rest on one study each and about half weren't at equilibrium. Its shifts at the lowest site missed 22 measured changes in the effective barrier, mostly at unknown densities of dopant, by 0.26 eV, against 0.29 eV for guessing no change, and had the right sign for only 11 of the 15 that were 0.1 eV or more. No measurement tested the segregation energy from the semiconductor's interior, which site is lowest, the barriers themselves, or any value in HSE06 or at the lower density.", "numerical_checks": "In 24 cases at contacts, r²SCAN single points in VASP came within 0.08 eV of our DFT code's for one segregation energy each and any shift, and a finer k-mesh moved those by up to 0.04 eV. A longer search found no lower site for that energy but for a form of Se in Si that only a dense sheet can take. A slab thinner by a fifth moved four dopants' energies at one contact by up to 0.07 eV from the semiconductor's interior and 0.13 eV from the metal's.", "limits": "This is one ordered interface at 0 K, with one dopant atom in each cell. It has no steps, dislocations, vacancies, clusters or second phases, which can dominate a real sample, and nothing tests whether so much of the dopant would dissolve.", "interface": "Calculated figures here are r²SCAN's, unless another method is named. NiSi₂ (fluorite type, space group Fm-3m, with a = 5.39 Å before straining) is laid with its (111) face on Si(111), and its [1 0 −1] direction along the semiconductor's [1 0 −1]. The semiconductor has r²SCAN's own lattice, and the contact is strained to fit it, by +1.1% both along that direction and across it. That leaves it under a mean tension of 2.3 GPa, which a relaxed film lacks. That stress lowers a dopant's energy inside the contact by about 0.07 eV for each 5 Å³ that it adds, and does the opposite for one that shrinks the crystal. The Si ends in a plane of 4 Si. The next plane has 4 Si, and the one over it 4 Ni. The bonds from the semiconductor to the contact, up to 1.2 times the sum of the covalent radii, are 4 Si–Si of 2.34 Å. In type A the two crystals have the same orientation. Each Ni atom at the interface has seven Si neighbours. The slab has 29 Å of the semiconductor under 14 Å of the contact. The contact's far face is held on the strained crystal's sites, and is bare. Hydrogen closes every bond of the semiconductor's far face. The learned potential PET-MAD searched over where each crystal ends and how the two lie, with single atoms of Ni and Si added or removed, and r²SCAN relaxed 3 of its lowest structures. The lowest of those was taken. Short anneals with that potential then found no lower arrangement of the same atoms. The search may have missed a lower structure, and kept only abrupt ones, so any mixing or further reaction of the two crystals is left out. The structure wasn't compared with a measured one.", "definitions": "The segregation energy is that of the cell with Ga on the lowest site found at the interface, less that with it on the lowest found in one side's interior, both in place of Si. It is negative where the dopant prefers the interface, which reaches from about 4.5 Å under the boundary to 3.4 Å over it. The boundary is the height at which Si, below, meets NiSi₂. The energies in sites count from that lowest site at the interface. Every cell is neutral and has one dopant, so in an interior too the dopants form a sheet. Its carriers can pass to the other side, 1 to 2 nm away, so that reference isn't a bulk crystal's at a set Fermi level. The shift is the doped cell's barrier for electrons less the clean cell's, from the electrostatic potential at the deep atoms of each side, so that it includes any band bending in the first 1 to 2 nm. The barrier for holes changes by as much the other way. A barrier lies between the Fermi level and a band edge of bulk Si, and is negative where the Fermi level is in that band. Ga was also tried in place of Ni or as an interstitial, with DFT only where the potential put that near the lowest. Sites that replace different atoms are compared at the chemical potentials that the crystals Si and NiSi₂ set.", "warnings": ["Some of these results are doubtful; see the notes after them."], "dopant_density_in_1e14_per_cm2": 1.95, "segregation_energy_eV": {"from the interior of Si": {"r2SCAN": -0.63, "HSE06": -0.92}, "from the interior of NiSi₂": {"r2SCAN": 0.45, "HSE06": 0.5}}, "electron_barrier_shift_eV": {"r2SCAN": 0.06, "HSE06": 0.1}, "lowest_site_at_the_interface": {"relaxed_in": "r2SCAN", "place": "the third atomic layer of NiSi₂", "sort": "in place of Si", "height_over_the_boundary_A": 2.6, "neighbours": "4 Ni at 2.35 to 2.50 Å and 3 Si at 2.62 Å", "replaces_atom": 90}, "partition_energy_eV": {"inside NiSi₂ less inside Si": {"r2SCAN": -1.08, "HSE06": -1.42}}, "barriers_eV": {"r2SCAN": {"clean": {"for electrons": 0.53, "for holes": 0.25}, "doped": {"for electrons": 0.59, "for holes": 0.19}}, "HSE06": {"clean": {"for electrons": 0.71, "for holes": 0.44}, "doped": {"for electrons": 0.81, "for holes": 0.34}}}, "at_a_lower_density_in_r2SCAN": {"dopant_density_in_1e14_per_cm2": 0.49, "segregation_energy_eV": {"from the interior of Si": -0.65, "from the interior of NiSi₂": 0.42}, "electron_barrier_shift_eV": 0.02, "neighbours_at_the_interface": "4 Ni at 2.37 to 2.51 Å and 3 Si at 2.61 to 2.62 Å"}, "sites": [{"relaxed_in": "r2SCAN", "place": "the interior of Si", "sort": "in place of Si", "height_over_the_boundary_A": -14.6, "neighbours": "4 Si at 2.38 to 2.39 Å", "replaces_atom": 36, "counts_as_the_interface": false, "energy_eV": {"r2SCAN": 0.63, "HSE06": 0.92}, "raises_the_upper_ends_levels_against_the_lowers_by_eV": {"r2SCAN": -0.32}}, {"relaxed_in": "r2SCAN", "place": "the sixth atomic layer of Si", "sort": "in place of Si", "height_over_the_boundary_A": -8.3, "neighbours": "4 Si at 2.37 to 2.39 Å", "replaces_atom": 40, "counts_as_the_interface": false, "energy_eV": {"r2SCAN": 0.61}, "raises_the_upper_ends_levels_against_the_lowers_by_eV": {"r2SCAN": -0.26}}, {"relaxed_in": "r2SCAN", "place": "the third atomic layer of Si", "sort": "in place of Si", "height_over_the_boundary_A": -4.3, "neighbours": "4 Si at 2.36 to 2.40 Å", "replaces_atom": 70, "counts_as_the_interface": true, "energy_eV": {"r2SCAN": 0.55, "HSE06": 0.8}, "electron_barrier_shift_eV": {"r2SCAN": 0.22, "HSE06": 0.4}}, {"relaxed_in": "r2SCAN", "place": "the second atomic layer of Si", "sort": "in place of Si", "height_over_the_boundary_A": -2.0, "neighbours": "4 Si at 2.36 to 2.39 Å", "replaces_atom": 71, "counts_as_the_interface": true, "energy_eV": {"r2SCAN": 0.52}, "electron_barrier_shift_eV": {"r2SCAN": 0.22}}, {"relaxed_in": "r2SCAN", "place": "the first atomic layer of Si", "sort": "in place of Si", "height_over_the_boundary_A": -1.2, "neighbours": "4 Si at 2.35 to 2.41 Å", "replaces_atom": 72, "counts_as_the_interface": true, "energy_eV": {"r2SCAN": 0.45}, "electron_barrier_shift_eV": {"r2SCAN": 0.19}}, {"relaxed_in": "r2SCAN", "place": "the first atomic layer of NiSi₂", "sort": "in place of Si", "height_over_the_boundary_A": 1.1, "neighbours": "4 Si at 2.37 to 2.65 Å and 3 Ni at 2.46 Å", "replaces_atom": 73, "counts_as_the_interface": true, "energy_eV": {"r2SCAN": 0.05, "HSE06": 0.09}, "electron_barrier_shift_eV": {"r2SCAN": 0.08, "HSE06": 0.13}}, {"relaxed_in": "r2SCAN", "place": "the third atomic layer of NiSi₂", "sort": "in place of Si", "height_over_the_boundary_A": 2.6, "neighbours": "4 Ni at 2.35 to 2.50 Å and 3 Si at 2.62 Å", "replaces_atom": 90, "counts_as_the_interface": true, "energy_eV": {"r2SCAN": 0.0, "HSE06": 0.0}, "electron_barrier_shift_eV": {"r2SCAN": 0.06, "HSE06": 0.1}}, {"relaxed_in": "r2SCAN", "place": "the interior of NiSi₂", "sort": "in place of Si", "height_over_the_boundary_A": 7.3, "neighbours": "4 Ni at 2.39 to 2.40 Å and 4 Si at 2.69 to 2.71 Å", "replaces_atom": 92, "counts_as_the_interface": false, "energy_eV": {"r2SCAN": -0.42}}, {"relaxed_in": "r2SCAN", "place": "the interior of NiSi₂", "sort": "in place of Si", "height_over_the_boundary_A": 8.8, "neighbours": "4 Ni at 2.39 to 2.41 Å and 4 Si at 2.68 to 2.70 Å", "replaces_atom": 115, "counts_as_the_interface": false, "energy_eV": {"r2SCAN": -0.45, "HSE06": -0.5}}], "change_in_an_electrons_potential_energy": {"about": "In r²SCAN, with the dopant on that lowest site: the median over the other atoms in slices of 4 Å, against the deep atoms of Si.", "height_over_the_boundary_A": [-30, -27, -22, -17, -14, -10, -6, -2, 2, 6, 10, 14], "eV": [0.0, 0.0, 0.0, 0.0, 0.0, 0.0, 0.0, 0.01, 0.06, -0.02, -0.06, -0.06]}, "structures": {"about": "Cartesian positions in Å, both relaxed in r²SCAN. The doped one has the lowest site at the interface, and began from PET-MAD's relaxed structure. Atoms count from 1.", "cell": [[7.6993, 0.0, 0.0], [-3.8496, 6.6678, 0.0], [0.0, 0.0, 59.6805]], "boundary_z": 38.21, "held_atoms": [1, 2, 8, 9, 15, 16, 22, 23, 29, 30, 31, 32, 117, 119, 120, 125, 127, 128, 133, 135, 136, 141, 143, 144], "clean": ["Si -1.917 3.330 7.995", "Si 0.008 4.442 8.755", "Si 0.009 4.441 11.109", "Si 1.934 5.553 11.896", "Si 1.935 5.552 14.252", "Si -3.840 6.664 15.038", "Si -3.839 6.663 17.395", "Si -3.842 6.665 7.995", "Si 1.932 1.108 8.755", "Si 1.934 1.107 11.109", "Si 3.859 2.219 11.896", "Si 3.860 2.219 14.252", "Si -1.915 3.330 15.038", "Si -1.914 3.330 17.395", "Si 1.932 3.331 7.995", "Si 3.857 4.442 8.754", "Si 3.859 4.441 11.109", "Si -1.916 5.553 11.896", "Si -1.915 5.552 14.252", "Si 0.010 6.664 15.038", "Si 0.011 6.664 17.395", "Si 0.008 6.664 7.995", "Si 5.782 1.108 8.755", "Si 5.784 1.107 11.109", "Si 0.009 2.219 11.896", "Si 0.010 2.218 14.252", "Si 1.935 3.330 15.038", "Si 1.936 3.330 17.395", "H -1.917 3.330 6.500", "H -3.842 6.665 6.500", "H 1.932 3.330 6.500", "H 0.008 6.664 6.500", "Si 1.935 1.107 18.181", "Si 1.936 1.107 20.538", "Si 3.861 2.218 21.324", "Si 3.862 2.218 23.681", "Si -1.913 3.329 24.467", "Si -1.912 3.329 26.825", "Si 0.013 4.441 27.611", "Si 0.014 4.440 29.968", "Si 1.938 5.552 30.753", "Si 0.011 4.441 18.181", "Si 0.012 4.441 20.538", "Si 1.936 5.552 21.324", "Si 1.937 5.552 23.681", "Si -3.837 6.663 24.467", "Si -3.837 6.663 26.825", "Si 1.937 1.107 27.610", "Si 1.939 1.106 29.968", "Si 3.863 2.218 30.753", "Si 5.785 1.107 18.181", "Si 5.786 1.107 20.538", "Si 0.011 2.218 21.324", "Si 0.012 2.218 23.681", "Si 1.937 3.329 24.467", "Si 1.938 3.329 26.825", "Si 3.862 4.441 27.610", "Si 3.863 4.440 29.968", "Si -1.912 5.552 30.753", "Si 3.860 4.441 18.181", "Si 3.861 4.441 20.538", "Si -1.914 5.552 21.324", "Si -1.912 5.552 23.681", "Si 0.012 6.663 24.467", "Si 0.013 6.663 26.825", "Si 5.787 1.107 27.610", "Si 5.788 1.106 29.968", "Si 0.013 2.218 30.753", "Si 1.939 5.551 33.111", "Si -3.836 6.663 33.896", "Si -3.832 6.661 36.256", "Si 1.942 1.105 37.035", "Si 1.973 1.087 39.379", "Si 3.864 2.217 33.111", "Si -1.912 3.329 33.896", "Si -1.907 3.327 36.256", "Si 0.017 4.439 37.035", "Si 0.048 4.421 39.379", "Si -1.911 5.551 33.111", "Si 0.013 6.663 33.896", "Si 0.018 6.661 36.256", "Si 5.791 1.105 37.035", "Si 5.822 1.087 39.379", "Si 0.014 2.218 33.111", "Si 1.938 3.329 33.896", "Si 1.943 3.327 36.256", "Si 3.866 4.439 37.035", "Ni -1.877 5.532 40.201", "Si -1.860 5.523 42.435", "Si 1.974 3.309 40.756", "Ni -3.786 6.634 43.185", "Si -3.802 6.644 45.497", "Si 0.060 4.414 43.909", "Ni 0.047 2.198 40.202", "Si 0.064 2.189 42.435", "Si 0.049 6.643 40.756", "Ni -1.861 3.300 43.185", "Si -1.877 3.310 45.497", "Si 1.985 1.080 43.909", "Ni 1.972 5.532 40.202", "Si 1.989 5.523 42.435", "Si -1.876 3.309 40.756", "Ni 0.064 6.634 43.185", "Si 0.048 6.644 45.497", "Si 3.910 4.414 43.909", "Ni 3.897 2.198 40.201", "Si 3.914 2.189 42.435", "Si -3.801 6.642 40.756", "Ni 1.989 3.301 43.185", "Si 1.973 3.310 45.497", "Si 5.835 1.080 43.909", "Si 3.898 4.421 39.379", "Ni 5.818 1.090 46.246", "Si 5.796 1.103 48.575", "Si -1.885 5.537 47.013", "Ni 3.867 2.217 49.332", "Si 3.862 2.220 51.662", "Si -3.835 6.663 50.129", "Ni 1.937 3.331 52.422", "Si 5.787 1.108 53.181", "Ni 3.893 4.424 46.246", "Si 3.871 4.437 48.575", "Si 0.040 2.203 47.013", "Ni 1.942 5.551 49.332", "Si 1.937 5.554 51.662", "Si -1.910 3.330 50.129", "Ni 0.012 6.665 52.422", "Si 3.862 4.442 53.181", "Ni 1.968 1.090 46.246", "Si 1.947 1.103 48.575", "Si 1.964 5.537 47.013", "Ni 0.017 2.217 49.332", "Si 0.013 2.220 51.662", "Si 0.015 6.663 50.129", "Ni -1.912 3.331 52.422", "Si 1.937 1.108 53.181", "Ni 0.044 4.424 46.246", "Si 0.022 4.437 48.575", "Si 3.889 2.203 47.013", "Ni -1.908 5.551 49.332", "Si -1.912 5.554 51.662", "Si 1.940 3.330 50.129", "Ni -3.837 6.665 52.422", "Si 0.012 4.442 53.181"], "doped": ["Si -1.917 3.330 7.968", "Si 0.008 4.442 8.727", "Si 0.013 4.439 11.082", "Si 1.938 5.550 11.869", "Si 1.942 5.547 14.226", "Si -3.832 6.659 15.012", "Si -3.828 6.656 17.369", "Si -3.842 6.665 7.968", "Si 1.932 1.108 8.727", "Si 1.938 1.105 11.082", "Si 3.863 2.216 11.869", "Si 3.867 2.214 14.226", "Si -1.907 3.325 15.012", "Si -1.903 3.322 17.369", "Si 1.932 3.331 7.968", "Si 3.857 4.442 8.727", "Si 3.863 4.439 11.082", "Si -1.912 5.550 11.869", "Si -1.908 5.547 14.226", "Si 0.017 6.659 15.012", "Si 0.021 6.656 17.369", "Si 0.008 6.664 7.968", "Si 5.782 1.108 8.727", "Si 5.787 1.105 11.082", "Si 0.013 2.216 11.869", "Si 0.017 2.214 14.226", "Si 1.942 3.325 15.012", "Si 1.946 3.322 17.370", "H -1.917 3.330 6.473", "H -3.842 6.665 6.473", "H 1.932 3.330 6.473", "H 0.008 6.664 6.473", "Si 1.947 1.100 18.156", "Si 1.951 1.097 20.513", "Si 3.876 2.208 21.299", "Si 3.880 2.206 23.657", "Si -1.894 3.317 24.443", "Si -1.890 3.315 26.801", "Si 0.035 4.426 27.586", "Si 0.040 4.423 29.944", "Si 1.964 5.534 30.731", "Si 0.022 4.434 18.156", "Si 0.026 4.431 20.513", "Si 1.951 5.542 21.299", "Si 1.955 5.540 23.657", "Si -3.819 6.651 24.444", "Si -3.816 6.649 26.801", "Si 1.959 1.093 27.587", "Si 1.964 1.091 29.944", "Si 3.888 2.202 30.732", "Si 5.796 1.100 18.155", "Si 5.800 1.097 20.513", "Si 0.026 2.208 21.299", "Si 0.030 2.206 23.657", "Si 1.955 3.317 24.442", "Si 1.959 3.315 26.800", "Si 3.884 4.426 27.586", "Si 3.888 4.424 29.944", "Si -1.885 5.535 30.727", "Si 3.871 4.434 18.156", "Si 3.876 4.431 20.513", "Si -1.899 5.542 21.300", "Si -1.895 5.540 23.658", "Si 0.031 6.651 24.443", "Si 0.035 6.649 26.801", "Si 5.809 1.092 27.589", "Si 5.813 1.090 29.947", "Si 0.040 2.202 30.732", "Si 1.969 5.531 33.090", "Si -3.804 6.643 33.872", "Si -3.792 6.636 36.231", "Si 1.979 1.078 37.020", "Si 1.988 1.071 39.367", "Si 3.892 2.200 33.090", "Si -1.881 3.311 33.872", "Si -1.871 3.307 36.231", "Si 0.050 4.418 37.020", "Si 0.057 4.414 39.367", "Si -1.880 5.532 33.084", "Si 0.043 6.643 33.872", "Si 0.052 6.637 36.231", "Si 5.829 1.081 37.000", "Si 5.836 1.078 39.344", "Si 0.045 2.199 33.090", "Si 1.969 3.310 33.882", "Si 1.978 3.305 36.245", "Si 3.907 4.416 37.020", "Ni -1.864 5.523 40.188", "Si -1.860 5.523 42.425", "Ga 1.989 3.300 40.738", "Ni -3.783 6.634 43.171", "Si -3.800 6.644 45.481", "Si 0.060 4.415 43.903", "Ni 0.012 2.161 40.161", "Si 0.067 2.190 42.414", "Si 0.061 6.633 40.730", "Ni -1.859 3.303 43.171", "Si -1.878 3.314 45.482", "Si 1.987 1.078 43.904", "Ni 1.987 5.580 40.161", "Si 1.990 5.521 42.413", "Si -1.862 3.301 40.731", "Ni 0.064 6.634 43.170", "Si 0.045 6.644 45.482", "Si 3.914 4.415 43.904", "Ni 3.961 2.161 40.162", "Si 3.914 2.190 42.413", "Si -3.787 6.634 40.732", "Ni 1.990 3.301 43.238", "Si 1.972 3.312 45.513", "Si 5.836 1.080 43.886", "Si 3.919 4.414 39.367", "Ni 5.818 1.091 46.230", "Si 5.796 1.103 48.568", "Si -1.882 5.537 47.019", "Ni 3.866 2.218 49.328", "Si 3.862 2.220 51.662", "Si -3.836 6.664 50.127", "Ni 1.937 3.331 52.422", "Si 5.787 1.108 53.181", "Ni 3.900 4.428 46.248", "Si 3.875 4.439 48.576", "Si 0.041 2.203 47.008", "Ni 1.941 5.552 49.329", "Si 1.937 5.554 51.662", "Si -1.910 3.329 50.127", "Ni 0.012 6.665 52.422", "Si 3.862 4.442 53.181", "Ni 1.969 1.084 46.248", "Si 1.947 1.100 48.576", "Si 1.967 5.539 47.008", "Ni 0.016 2.217 49.329", "Si 0.013 2.220 51.662", "Si 0.016 6.664 50.127", "Ni -1.912 3.331 52.422", "Si 1.937 1.108 53.181", "Ni 0.038 4.429 46.247", "Si 0.020 4.438 48.577", "Si 3.893 2.202 47.007", "Ni -1.908 5.551 49.338", "Si -1.912 5.554 51.662", "Si 1.939 3.330 50.125", "Ni -3.837 6.665 52.422", "Si 0.012 4.442 53.181"]}, "notes_on_the_results": {"warnings": ["On some of the other sites r²SCAN's Fermi level reaches a band edge, which limits their shifts.", "In r²SCAN Ga lies lower inside NiSi₂ than on any site that was found at the interface."]}, "run_times": ["r²SCAN relaxation in our DFT code, 14 runs (144 atoms): 122 to 361 s each on 16 vCPUs (AMD EPYC).", "search of the dopant's sites with the learned potential PET-MAD (144 atoms): 475 s on 16 vCPUs (AMD EPYC).", "r²SCAN single point in our DFT code, 25 runs (144 atoms): 101 to 370 s each on 16 vCPUs (AMD EPYC, Intel Xeon).", "HSE06 single point in our DFT code, 12 runs (144 atoms): 189 to 437 s each on 32 vCPUs (AMD EPYC).", "r²SCAN relaxation in our DFT code, 4 runs (576 atoms): 603 to 1,130 s each on 60 vCPUs (AMD EPYC, Intel Xeon).", "r²SCAN single point in our DFT code, 4 runs (576 atoms): 603 to 1,059 s each on 60 vCPUs (AMD EPYC, Intel Xeon).", "r²SCAN band edges of a bulk crystal in our DFT code, 2 runs (2 atoms): 5 s each on 16 vCPUs (AMD EPYC).", "HSE06 band edges of a bulk crystal in our DFT code (2 atoms): 7 s on 16 vCPUs (AMD EPYC)."]}